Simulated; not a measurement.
{"formula": "HfPd4Zn3", "space_group": "Pmma", "property": "plasma frequency and Fermi velocity", "method": {"name": "r²SCAN", "program": "The DFT code and BoltzTraP2 26.3.1", "known_error": "In our tests on 28 metals, its plasma frequencies missed the measured ones by 13% in the median and were mostly too high, most of all in the magnets Fe and FeSn, at 1.7 and 2.6 times the measured."}, "notes": ["BoltzTraP2 interpolated the bands from 994 irreducible k-points. The sums over the Fermi surface are at 300 K, without spin–orbit coupling. The plasma frequency is Drude's, unscreened. All electrons are taken to have one mean free path λ, which isn't calculated. Correlations that make electrons heavier are left out."], "values": {"plasma_frequency_eV": 3.93, "rms_fermi_velocity_1e5_m_per_s": 5.68, "resistivity_times_mean_free_path_1e-16_ohm_m2": 19.5, "lowest_plasma_frequency_eV": 2.58, "highest_plasma_frequency_eV": 4.48, "resistivity_times_mean_free_path_along_best_axis_1e-16_ohm_m2": 15.5, "resistivity_times_mean_free_path_along_worst_axis_1e-16_ohm_m2": 38.9}, "structure": {"cell": {"a": 9.007, "b": 5.808, "c": 4.582}, "sites": [["Hf", "2a", 0, 0, 0], ["Pd", "4h", 0, 0.2586, 0.5], ["Pd", "4k", 0.25, 0.2604, 0.084], ["Zn", "2b", 0, 0.5, 0], ["Zn", "2e", 0.25, 0, 0.5675], ["Zn", "2f", 0.25, 0.5, 0.5825]], "relaxed_in": "r²SCAN", "starting_structure": "a calculated one from the Alexandria database"}, "ground_state": {"method": "r²SCAN", "program": "dft", "energy_above_hull_meV_per_atom": 20, "magnetic_order": "none"}, "notes_on_the_results": {"notes": ["The plasma frequency is 4.48 eV along a, 4.44 along c and 2.58 along b, with a root mean square of 3.93. On their own k-mesh, these sums have 0.27 states per eV and atom at the Fermi level.", "The resistivity times λ is 15.5 × 10⁻¹⁶ Ω m² along c, 15.7 along a and 38.9 along b, with a harmonic mean of 19.5."]}, "run_times": {"this_property": ["r²SCAN single point with band energies, 8 runs (16 atoms, 180 k-points): from 15 s (bands at 396 k-points) to 1.9 min (bands at 320 k-points) on 16 vCPUs, summing to 5.5 min.", "BoltzTraP2, band interpolation and Boltzmann transport, 4 runs (16 atoms, 8 bands): from 5 s (69 irreducible k-points) to 11 s (994 irreducible k-points) on 4 vCPUs (AMD EPYC), summing to 30 s.", "Together these used 91 vCPU-minutes."]}}